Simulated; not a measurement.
{"material": "amorphous Si₈₁N₁₉ at 2.513 g/cm³", "nominal_atomic_percent": {"N": 19.0, "Si": 81.0}, "how_its_cells_were_made": "Learned potentials (NEPs) cooled 6 melts of about 100 atoms (starting temperature 2600 to 3100 K) at 5.2 to 86 K/ps, at the stated density. Of several coolings of each, the amorphous one of lowest energy was annealed by the learned potential PET-MAD. The amorphous ones were 6 from NEP89. VASP, in r²SCAN+rVV10 without spin, then relaxed each glass's atoms at 0 K. Springs hindered gas molecules from forming while it was hot. The density is an input. So fast a quench leaves far more dangling bonds than a real film has, and the composition may really crystallise or unmix.", "cell": "Number 4 of 6. One cell's values scatter about the glass's.", "atoms_in_the_cell": {"N": 18, "Si": 79}, "structure": {"method": "A learned potential's quench, last relaxed in r²SCAN+rVV10 by our DFT code.", "cubic_cell_side_angstrom": 11.775, "positions_angstrom": {"N": [[0.69, 8.02, 2.58], [2.21, 0.44, 8.0], [4.69, 0.52, 9.5], [7.38, 6.16, 5.2], [9.9, 7.96, 1.45], [5.69, 4.43, 7.04], [11.0, 1.32, 3.6], [4.65, 9.35, 9.82], [6.75, 2.3, 8.49], [8.23, 3.73, 6.55], [11.27, 5.6, 1.51], [6.26, 1.95, 11.28], [11.77, 10.81, 9.13], [4.94, 11.24, 0.17], [4.15, 2.23, 7.35], [7.69, 6.1, 8.06], [2.46, 10.89, 10.35], [2.2, 9.39, 7.96]], "Si": [[3.31, 8.44, 8.99], [8.9, 0.61, 1.13], [1.51, 8.92, 6.38], [2.83, 1.87, 0.47], [4.07, 1.47, 4.12], [5.32, 4.93, 10.68], [8.86, 5.13, 9.0], [5.84, 8.58, 6.93], [7.23, 5.19, 6.63], [2.95, 5.16, 1.64], [11.51, 7.29, 10.2], [6.44, 9.05, 10.0], [4.18, 10.9, 10.45], [10.97, 3.05, 11.0], [11.05, 9.03, 2.25], [5.62, 10.17, 1.38], [3.74, 10.99, 4.67], [0.67, 0.37, 3.19], [10.08, 0.8, 4.98], [6.31, 1.17, 9.73], [8.35, 3.0, 8.19], [11.03, 5.73, 8.46], [1.56, 4.26, 3.23], [6.58, 7.75, 4.96], [4.02, 9.42, 2.95], [0.36, 3.8, 9.1], [11.6, 4.88, 6.32], [6.76, 8.39, 0.48], [5.78, 2.71, 7.1], [9.03, 4.64, 11.25], [1.44, 0.23, 11.28], [4.23, 7.08, 7.46], [7.29, 11.44, 2.45], [10.72, 6.46, 4.81], [8.33, 7.95, 2.24], [6.89, 3.56, 11.69], [3.25, 3.98, 11.43], [11.54, 2.61, 7.07], [11.14, 0.57, 10.06], [9.52, 11.04, 11.11], [7.86, 9.6, 4.05], [4.7, 5.09, 8.38], [5.2, 6.73, 0.41], [1.65, 10.79, 8.8], [7.06, 11.23, 5.78], [0.61, 10.73, 1.3], [4.58, 7.35, 3.89], [7.66, 11.07, 9.66], [10.15, 9.97, 4.37], [2.03, 8.91, 1.85], [10.31, 6.53, 0.43], [9.5, 9.04, 7.83], [8.61, 6.1, 3.91], [2.93, 7.23, 0.53], [10.26, 2.27, 2.28], [0.28, 6.33, 2.89], [1.46, 11.02, 5.12], [2.04, 6.93, 10.22], [6.49, 1.58, 5.15], [8.46, 2.74, 5.11], [3.92, 0.65, 7.98], [2.07, 4.76, 5.52], [7.54, 7.83, 8.31], [5.08, 5.57, 2.42], [5.93, 1.6, 2.72], [5.07, 1.17, 0.56], [2.25, 2.06, 2.71], [2.91, 7.01, 5.57], [10.78, 9.5, 9.73], [8.71, 3.89, 3.14], [6.6, 3.77, 2.24], [10.94, 8.47, 6.04], [4.96, 10.7, 6.62], [3.14, 2.65, 5.97], [11.75, 3.9, 1.33], [9.94, 1.31, 8.13], [1.46, 1.1, 6.55], [8.65, 11.19, 7.51], [2.5, 4.72, 9.37]]}}, "density": {"method": "It's an input.", "g_per_cm3": 2.51}, "pressure": {"method": "The static pressure at that density, in r²SCAN+rVV10 by our DFT code.", "known_error": "It was within 1.5 GPa of VASP's in 19 films. It depends on the quench, and isn't a prediction of a deposited film's stress.", "gpa": 0.7}, "thermal_conductivity": {"method": "Calculated by the harmonic theory of Allen and Feldman, in r²SCAN+rVV10 without spin, by our plane-wave PAW DFT code. That relaxed the cell's atoms again at its volume, to 0.003 eV/Å, and found its force constants by perturbation theory, at 500 eV and the k-point (¼, ¼, ¼). They were interpolated to 4×4×4 wavevectors. The long-ranged forces of the Born charges are left out in this cell, where the filled and empty levels at that k-point, which may be a defect's, lie within 0.5 eV, and the levels there are smeared by 0.05 eV. A mode's diffusivity sums its couplings to the others by the heat flux, and we gave that sum's delta function a Gaussian's standard deviation of 1.3 meV, which is four spacings of the lower half of the modes. The modes have Bose–Einstein statistics, and the structure is frozen at every temperature. Anharmonicity, the long free paths of sound waves, any electrons' heat and a film's interfaces are left out.", "known_error": "It failed its check, and can read far too low. For 17 films of silicon nitride, silicon and carbon at room temperature, it gave a median 0.7 of the measured value, and 0.4 to 1.0 for eight in ten. It told them apart no better than one constant does. Hydrogenated silicon came out at a third of the measured value, and a bulk diamond-like carbon at under a tenth. Three carbon films read 0.8 to 1.5 at room temperature, and 0.4 to 0.9 at 100 K.", "cautions": ["Some of these results are doubtful; see the notes after them."], "at_300_k_w_per_m_k": 0.777, "along_x_y_and_z_at_300_k_w_per_m_k": [0.755, 0.863, 0.712], "by_temperature_w_per_m_k": {"100 K": 0.435, "150 K": 0.593, "200 K": 0.685, "250 K": 0.741, "300 K": 0.777, "400 K": 0.816, "500 K": 0.837, "600 K": 0.848}, "notes_on_the_results": {"cautions": ["In this cell, halving or doubling the Gaussian changes the value at 100 K by 14%."]}}, "run_times": ["r²SCAN+rVV10 relaxation, perturbation theory and Allen–Feldman sums in our DFT code (97 atoms): 652 s on 16 vCPUs (AMD EPYC)."]}